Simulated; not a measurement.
{"formula": "In2Te2S", "space_group": "Imm2", "property": "quasiparticle band gap", "method": {"name": "G₀W₀ from r²SCAN, without phonons or spin–orbit coupling, but for the values that name the coupling", "program": "dft", "known_error": "In our tests on 16 semiconductors with heavy atoms, none an oxide, G₀W₀ from r²SCAN missed the measured band gap by 0.2 eV on average without spin–orbit coupling, and by 0.13 with it."}, "notes": ["For the gap with spin–orbit coupling, each band edge is moved as the coupling moves it in r²SCAN.", "The DFT code gives the quasiparticle levels, and our own scripts extrapolate them in plane waves and k-points and interpolate them onto a denser mesh of k-points."], "structure": {"cell": {"a": 4.362, "b": 12.73, "c": 5.889}, "sites": [["In", "4d", 0, 0.1507, 0], ["Te", "4d", 0, 0.3532, 0.1906], ["S", "2a", 0, 0, 0.2505]], "relaxed_in": "r²SCAN+rVV10", "starting_structure": "a calculated one, made by putting other elements into a structure from the Materials Project or the Crystallography Open Database and relaxing it with the learned potential PET-OMat"}, "values": {"band_gap_eV": 2.05, "gap_type": "direct", "valence_top_at": "Γ", "conduction_bottom_at": "Γ", "least_direct_gap_eV": 2.05, "numerical_error_eV": 0.06, "quasiparticle_weight_at_valence_top": 0.77, "quasiparticle_weight_at_conduction_bottom": 0.79, "gap_between_the_same_states_in_r²SCAN_eV": 1.49, "gap_between_the_same_states_with_bare_exchange_eV": 6.5, "band_gap_with_spin_orbit_eV": 1.88, "least_direct_gap_with_spin_orbit_eV": 1.88}, "ground_state": {"method": "r²SCAN+rVV10", "program": "dft", "energy_above_hull_meV_per_atom": 45, "band_gap_eV": 1.46, "band_gap_with_spin_orbit_eV": 1.28, "magnetic_order": "none"}, "notes_on_the_results": {"notes": ["G₀W₀ starts from r²SCAN without rVV10, whose gap on this structure is 1.49 eV.", "On 96 k-points, with the screening and the empty bands cut off at 100 eV, G₀W₀'s gap is an unconverged 2.02 eV. Extrapolating the mesh, from 36 and 96 points, changes that by +0.02 eV. Extrapolating the basis, by runs with harder PAW files and cutoffs of up to 260 eV on a coarser mesh, and by a remainder that is fitted to higher cutoffs in small cells, changes it by +0.01 eV. The numerical error is about ±0.06 eV, mostly from the basis."]}, "run_times": {"this_property": ["G₀W₀@r²SCAN quasiparticle energies with their ground state, 4 runs (5 atoms): from 19 s (16 k-points, 403 bands, 100 eV screening cutoff) to 87 s (16 k-points, 827 bands, 165 eV screening cutoff) on 4 vCPUs (AMD EPYC), summing to 2.8 min.", "G₀W₀@r²SCAN quasiparticle energies with their ground state, 2 runs (5 atoms): 27 s (96 k-points, 403 bands, 100 eV screening cutoff) and 1.8 min (16 k-points, 1,596 bands, 260 eV screening cutoff) on 16 vCPUs (AMD EPYC).", "r²SCAN+rVV10 single point with band energies, 2 runs (5 atoms, 64 k-points): 7 s (bands at 1 k-point) and 8 s (bands at 22 k-points) on 4 vCPUs (AMD EPYC).", "r²SCAN single point, 2 runs (5 atoms): 10 s (240 k-points) and 12 s (64 k-points) on 4 vCPUs (AMD EPYC).", "r²SCAN single point with band energies, 2 runs (5 atoms, 64 k-points): 9 s (bands at 22 k-points) and 14 s (bands at 78 k-points) on 4 vCPUs (AMD EPYC).", "r²SCAN+SOC single point with band energies (5 atoms, 64 k-points, with a search for the band edges over many further k-points): 9 s on 16 vCPUs (AMD EPYC).", "r²SCAN single point with band energies (5 atoms, 64 k-points, bands at 1 k-point): 5 s on 4 vCPUs (AMD EPYC).", "Together these used 53 vCPU-minutes."]}}